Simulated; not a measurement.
{"formula": "RaLaCl4", "space_group": "C2/c", "property": "relaxed structure and formation energy", "method": {"name": "r²SCAN+rVV10", "program": "dft", "known_error": "On compounds with a large volume per atom in our tests, it missed measured formation enthalpies by 0.06 eV per atom and volumes by 1.7% on average."}, "notes": ["A learned potential took the relaxation's first steps, and DFT finished it. No distortion of lower symmetry was looked for, except any that an order of spins or orbitals brings, so the crystal may be unstable against one.", "The values with spin–orbit coupling rest on a further run, with no atom moved. All the others leave it out.", "The hull is built from a list of measured and predicted phases of these elements, in the same method. Most of those were relaxed by a learned potential and then loosely by DFT, which in a few left the potential's cell as it was.", "A label such as Cl1 counts that element's sites, in the structure's order.", "The formation energy is relative to bcc Ra, double hcp La and Cl₂ molecules.", "Our list of phases has no other structure of this formula, so none was compared.", "Nearly all the compounds of Ra from which the hull is built are copies of like elements' compounds, so a missing competing phase is likelier than usual.", "Radium has no stable isotope, so this crystal is radioactive."], "caution": "Some of these results are doubtful; see the notes after them.", "structure": {"cell": {"a": 9.418, "b": 13.52, "c": 6.826, "beta": 122.11}, "sites": [["Ra", "4e", 0, 0.1376, 0.25], ["La", "4e", 0, 0.5034, 0.25], ["Cl", "8f", 0.111, 0.3296, 0.576], ["Cl", "8f", 0.2083, 0.0611, 0.7806]], "relaxed_in": "r²SCAN+rVV10", "before_relaxation": {"source": "a guess, made by putting other elements into another crystal's structure, with its cell estimated from like compounds, by learned potentials and a fit to DFT's volumes", "space_group": "C2/c", "cell": {"a": 9.397, "b": 13.551, "c": 6.958, "beta": 121.95}, "sites": [["Ra", "4e", 0, 0.1331, 0.25], ["La", "4e", 0, 0.5043, 0.25], ["Cl", "8f", 0.1093, 0.3309, 0.5675], ["Cl", "8f", 0.2101, 0.0648, 0.7906]]}}, "values": {"formation_energy_eV_per_atom": -2.75, "energy_above_hull_meV_per_atom": 29, "cohesive_energy_eV_per_atom": 4.61, "band_gap_eV": 0.0, "states_at_fermi_level_per_eV_per_atom": 0.06, "unenhanced_sommerfeld_coefficient_mJ_per_K2_per_mol_of_atoms": 0.14, "density_g_per_cm3": 4.57, "volume_Å3_per_atom": 30.67, "magnetic_order": "none", "formation_energy_with_spin_orbit_eV_per_atom": -2.747, "band_gap_with_spin_orbit_eV": 0.0, "states_at_fermi_level_with_spin_orbit_per_eV_per_atom": 0.06, "dimensions_of_bonding": 3, "is_polar": false, "nearest_neighbours_Å": {"La–Cl": 2.99, "Ra–Cl": 3.21}, "neighbours": {"Ra": "8 Cl at 3.21 to 3.27 Å", "La": "8 Cl (4 at 2.99, 2 at 3.01 and 2 at 3.02 Å) and 2 La at 3.41 Å [LaCl₈ square antiprism]", "Cl1": "2 La at 2.99 and 3.02 Å and 2 Ra at 3.21 and 3.23 Å", "Cl2": "2 La at 2.99 and 3.01 Å and 2 Ra at 3.24 and 3.27 Å"}, "lowest_mixture_of_other_formulas": [{"formula": "Ra9La5Cl33", "space_group": "P-1", "share_of_atoms": 0.783, "formation_energy_eV_per_atom": -2.942, "structure_is_by_analogy": true}, {"formula": "LaCl", "space_group": "P6_3/mmc", "share_of_atoms": 0.167, "formation_energy_eV_per_atom": -1.954, "structure_is_by_analogy": true}, {"formula": "RaCl2", "space_group": "Pnma", "share_of_atoms": 0.05, "formation_energy_eV_per_atom": -2.971, "structure_is_by_analogy": true}], "energy_above_that_mixture_meV_per_atom": 29}, "notes_on_the_results": {"notes": ["The states at the Fermi level are averaged over about 0.1 eV. Its bands overlap so little that this average may be what gives it most of them, so they and the Sommerfeld coefficient are only rough.", "Through its 8 Cl, Ra shares faces with 2 La, edges with 4 Ra and 3 La, and corners with 4 La. Through its 8 Cl, La shares faces with 2 Ra and 2 La, edges with 3 Ra, and corners with 4 Ra.", "The relaxed crystal is itself among the listed phases, one built by analogy with a form of BaLaI₄.", "Weak moments appear on a coarse mesh of k-points, but the finest leaves only a net 0.15 μB in its cell of 12 atoms, which counts as a trace.", "Any gap is under 0.05 eV, as the valence and conduction bands touch or nearly do.", "With spin–orbit coupling it has no gap, as the valence and conduction bands overlap by at least 0.02 eV. Without it there is none, as they overlap by at least 0.02 eV. The two overlaps come from different k-points, so a change in them needn't all be the coupling's.", "Its bands, in r²SCAN+rVV10, touch or overlap only slightly, and that functional can close a real gap."]}, "run_times": {"relaxation_and_ground_state": ["The learned potential PET-MAD, first guess at the structure, which DFT may not use (12 atoms): 13 s on 4 vCPUs (AMD EPYC).", "r²SCAN+rVV10 single point, 2 runs (12 atoms): 56 s (60 k-points, light settings) and 1.7 min (36 k-points, spin-polarised) on 4 vCPUs (Intel Xeon).", "r²SCAN+rVV10 single point, 4 runs (12 atoms, spin-polarised): from 19 s to 55 s (both of those: 60 k-points, light settings) on 16 vCPUs, summing to 2.5 min.", "r²SCAN+rVV10 relaxation (12 atoms, 96 k-points, spin-polarised, 6 steps): 3.3 min on 16 vCPUs (Intel Xeon).", "r²SCAN+rVV10 single point with band energies, 3 runs (12 atoms, 120 k-points): from 22 s (bands at 26 k-points) to 73 s (bands at 200 k-points) on 16 vCPUs, summing to 2.1 min.", "r²SCAN+rVV10 single point with density of states (12 atoms, 60 k-points, 480-point k-mesh for the density of states): 54 s on 16 vCPUs (Intel Xeon).", "r²SCAN+rVV10+SOC single point with density of states (12 atoms, 60 k-points, 480-point k-mesh for the density of states): 2.1 min on 16 vCPUs (AMD EPYC).", "r²SCAN+rVV10+SOC single point with band energies (12 atoms, 60 k-points, bands at 10 k-points): 1.8 min on 16 vCPUs (Intel Xeon).", "Together these used 3.6 vCPU-hours."]}}